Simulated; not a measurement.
{"formula": "SrPdSb", "space_group": "I4_1md", "property": "orbital make-up of the electronic states", "method": {"name": "r²SCAN+rVV10, with Löwdin's projections of the states", "program": "our DFT code", "known_error": "In our tests on 61 crystals, our DFT code and VASP agreed within 0.05 eV on a centre and 1 point on a share nine times in ten, but another choice of orbitals often changes a share by 10 to 60% of itself, and typically moves a centre by 0.1 eV, or by 0.3 for an early metal's d and 0.7 for a metal's p."}, "notes": ["Our DFT code projects the states on free atoms' orbitals, made orthogonal by Löwdin's method, and our own script averages over energy, so counts and shares are approximate.", "A shell's centre is the mean energy of the middle 80% of its filled states, over all its element's atoms, and its marks are the means around their 10% and 90% points. Its count includes its share of the bonds, so a formally empty shell has one too.", "Energies are from the Fermi level, and states are counted down to −12 eV, or −17 for Sb 5s and Sb 5p. A shell may have gaps between its marks, so its centre is a mean and needn't be a level. Weight in a distant band can pull a mark far out, and the centre too.", "Densities of states are of both spins, and are converged to about 5%, except beside narrow peaks and in dips. Those at the Fermi level are averaged over about 0.1 eV, so beside a steep edge they take in its tail.", "The rest of the states lies in shells that aren't named, such as most elements' outer s, or in no orbital, as between the atoms. Most metals' empty p shells aren't projected on, so their neighbours' counts and shares take in part of that weight.", "The empty d shell of Sr is projected on for the shares, and not for the counts.", "The d shell of Sr is wide enough to take in part of the neighbours' states, so its weight at the Fermi level can be too high.", "These states are calculated without spin–orbit coupling, which would split Sb 5p."], "values": {"filled_shells": {"Pd 4d": {"electrons_per_atom": 9.5, "centre_eV": -2.87, "lower_mark_eV": -4.1, "upper_mark_eV": -1.5}, "Sb 5s": {"electrons_per_atom": 1.7, "centre_eV": -9.41, "lower_mark_eV": -9.8, "upper_mark_eV": -5.4}, "Sb 5p": {"electrons_per_atom": 4.1, "centre_eV": -2.43, "lower_mark_eV": -4.4, "upper_mark_eV": -0.5}}, "states_at_the_fermi_level_per_eV_per_atom": 0.37, "mean_states_per_eV_per_atom_in_ranges_from_the_fermi_level": {"−1.5 to 0 eV": 0.65, "−0.3 to 0 eV": 0.45, "0 to 0.3 eV": 0.36, "0 to 1.5 eV": 0.32}, "shares_at_the_fermi_level_percent": {"Sb 5p": 48, "Pd 4d": 25, "Sr 4d": 19, "Sb 5s": 2, "the rest": 7}, "states_at_the_fermi_level_per_eV_per_atom_of_its_element": {"Sr 4d": 0.21, "Pd 4d": 0.28, "Sb 5s": 0.017, "Sb 5p": 0.54}}, "structure": {"cell": {"a": 4.499, "c": 15.838}, "sites": [["Sr", "4a", 0, 0, 0], ["Pd", "4a", 0, 0, 0.4178], ["Sb", "4a", 0, 0, 0.583]], "relaxed_in": "r²SCAN+rVV10", "starting_structure": "a calculated one from the Alexandria database"}, "ground_state": {"method": "r²SCAN+rVV10", "program": "our DFT code", "energy_above_hull_meV_per_atom": 0, "magnetic_order": "none"}, "notes_on_the_results": {"notes": ["Within 1.5 eV of the Fermi level the density of states, per eV and atom and averaged over about 0.1 eV, is highest (0.89) at −0.80 eV. Within 1.5 eV of the Fermi level it is lowest (0.24) at +1.20 eV."]}, "run_times": {"this_property": ["Our DFT code, r²SCAN+rVV10 single point with density of states, 2 runs (6 atoms, 8×8×8 k-mesh, 15×15×15 k-mesh for the density of states): 50 to 54 s each on 16 vCPUs (Intel Xeon).", "Of these, the runs added for the analysis of the shells (methods run: r²SCAN+rVV10) used 13 vCPU-minutes.", "Of these, the runs added for the analysis of the Fermi level (methods run: r²SCAN+rVV10) used 14 vCPU-minutes.", "A calculation may also rest on runs that weren't added for it."]}}